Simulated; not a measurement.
{"formula": "Ni3Pt2", "space_group": "P2_1/m", "property": "electric field gradients and quadrupole couplings", "method": {"name": "r²SCAN", "program": "our DFT code", "known_error": "In our tests on 74 crystals, none a known magnet or with a U, 83 quadrupole couplings lay typically 10% from the measured ones, but small ones can be far off, and in four salts with nearly degenerate d orbitals Fe's Mössbauer splittings were mostly 1.6 to 3 times too large."}, "notes": ["The gradients are for atoms at rest. Vzz is the tensor's principal value of largest size. A coupling is the size of eQVzz/h, for the isotope's tabulated quadrupole moment Q (Stone, IAEA, INDC(NDS)-0833, 2021). A site's number counts its element's sites in the structure's order. The gradients are calculated with harder PAW data than usual, which can change the gradients at elements other than Pt by about a tenth.", "Spin–orbit coupling is left out, which can move the gradients at and beside Pt. In our tests it moved some heavy elements' by next to nothing, and Bi's in Bi₂Se₃ by over half.", "The gradients are those of the magnetic state, whose order, uneven filling of the orbitals or slight distortion can give a site a gradient or an asymmetry that the structure's symmetry forbids. Where it makes a site's atoms differ, the largest is given. An NQR line leaves out the hyperfine field of that order, which would split it.", "The remaining notes are on the crystal's structure and ground state.", "r²SCAN can give a metal moments that are too large, or that the real one lacks, and can choose the wrong order."], "caution": "Some of these results are doubtful; see the notes after them.", "values": {"sites": {"Ni1": {"Vzz_1e21_V_per_m2": -1.37, "asymmetry": 0.11, "isotope": "61Ni", "quadrupole_coupling_size_MHz": 5.35, "highest_NQR_line_MHz": 2.68}, "Ni2": {"Vzz_1e21_V_per_m2": -2.2, "asymmetry": 0.68, "isotope": "61Ni", "quadrupole_coupling_size_MHz": 8.63, "highest_NQR_line_MHz": 4.64}, "Ni3": {"Vzz_1e21_V_per_m2": -1.84, "asymmetry": 0.9, "isotope": "61Ni", "quadrupole_coupling_size_MHz": 7.2, "highest_NQR_line_MHz": 4.05}}}, "structure": {"cell": {"a": 4.544, "b": 2.661, "c": 10.737, "beta": 97.63}, "sites": [["Ni", "2e", 0.0458, 0.25, 0.4105], ["Ni", "2e", 0.4468, 0.25, 0.5915], ["Ni", "2e", 0.6513, 0.25, 0.2153], ["Pt", "2e", 0.2514, 0.25, 0.9982], ["Pt", "2e", 0.8465, 0.25, 0.7797]], "relaxed_in": "r²SCAN", "starting_structure": "a calculated one from the Alexandria database"}, "ground_state": {"method": "r²SCAN", "program": "our DFT code", "energy_above_hull_meV_per_atom": 94, "magnetic_order": "ferromagnetic", "kind_of_order_is_decided_in_this_method": false}, "notes_on_the_results": {"notes": ["At Pt1, a coarser mesh of k-points changes the gradient by 19%.", "By Löwdin's projections, Pt1's d orbitals hold 8.98 electrons, and dxy + dx²−y² − (dxz + dyz)/2 − dz² is −0.22, with z along the axis of Vzz; Pt2's d orbitals hold 9.05 electrons, and dxy + dx²−y² − (dxz + dyz)/2 − dz² is +0.04, with z along the axis of Vzz. These counts move charge from anions to cations, so they compare only between sites with like neighbours, and to about 0.03 electron. A positive imbalance makes Vzz more positive, but uneven p orbitals, which aren't counted, often outweigh it.", "The gradient at Pt1 and Pt2 is what is left of large parts that cancel. In our repeats of gradients over 0.3 × 10²¹ V/m² that passed our other checks, our DFT code's and VASP's sizes differed by over a quarter at 3 of 36 sites of Pd and 12 of 55 of Pt.", "The gradient at Ni1, Ni2 and Ni3 is less sure than the known error says. In our repeats of gradients over 0.3 × 10²¹ V/m² that passed our other checks, our DFT code's and VASP's sizes differed by over a quarter at 17 of 48 sites of Ni and 12 of 44 of Ir, against 4% of all others.", "At Ni1, Ni2 and Ni3, a coarser mesh of k-points may change the gradient by up to a quarter, or by 0.04 × 10²¹ V/m² where it is small.", "Where the asymmetry is near 1, Vzz's sign and axis say little.", "The remaining notes are on the crystal's structure and ground state.", "Another structure of this formula, one from Alexandria in space group P-1, lies 55 meV per atom below the crystal.", "The magnetic order is undecided, since the lowest states are too close to rank with confidence."]}, "run_times": {"this_property": ["Our DFT code, r²SCAN single point with electric field gradients, 2 runs (10 atoms, spin-polarised, 800 eV cutoff): 19 min (3,060 k-points) and 21 min (1,440 k-points) on 32 vCPUs (Intel Xeon).", "Our DFT code, r²SCAN single point, with its SCF unconverged (10 atoms, 720 k-points, spin-polarised): 5.6 min on 16 vCPUs (Intel Xeon).", "Our DFT code, r²SCAN single point (10 atoms, 720 k-points, spin-polarised): 3.5 min on 32 vCPUs (Intel Xeon).", "Together these used 24 vCPU-hours."]}}